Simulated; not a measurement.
{"formula": "Be3Al2Si6O18", "space_group": "P6/mcc", "property": "relaxed structure and ground state", "method": {"name": "r²SCAN+D4", "program": "dft", "in_general": "The crystal is relaxed with density functional theory in a plane-wave PAW code, using r²SCAN+D4, with spin. That is r²SCAN, a meta-GGA functional, with the D4 correction for dispersion forces. DFT starts from a learned potential's guess (PET-MAD or PET-OMat) where that lies near the starting structure, and from the starting structure too where the guess goes far. A few collinear magnetic orders are tried wherever a moment survives, and the relaxation keeps the starting symmetry unless such an order lowers it. All this is at 0 K, for perfectly ordered crystals, without zero-point energy, spin–orbit coupling or a Hubbard U. D4 adds an attraction between pairs of atoms, whose strength goes by their elements, their numbers of neighbours and their estimated charges, and a term for triples. For many elements the pairs' strength can change abruptly with the number of neighbours, which put steps of up to 40 meV per atom in the energies of their measured crystals as we scaled the cells. Such steps turned up with Be, Na, Mg, K, Ca, Cr, Mn, Fe, Co, Ni, Rb, Sr, Tc, Ru, Pd, In, Sn, Cs, Ba, Eu, Re, Os, Tl and Pb, though seldom with some of them. Smaller ones, of up to about 7 meV per atom, also turned up with some of the other elements, most often Mo and W."}, "notes": ["The dispersion term of r²SCAN+D4 can change abruptly with an atom's number of neighbours. As we scaled measured crystals' cells, this put steps of up to 23 meV per atom in the energies of some with Be. We didn't check this crystal or its elements' references for such a step. One could make its cell and energy wrong."], "structure": {"cell": {"a": 9.202, "c": 9.197}, "sites": [["Be", "6f", 0.5, 0, 0.25], ["Al", "4c", "1/3", "2/3", 0.25], ["Si", "12l", 0.1158, 0.3882, 0], ["O", "12l", 0.0738, 0.7632, 0], ["O", "24m", 0.1453, 0.4991, 0.1455]], "relaxed_in": "r²SCAN+D4", "starting_structure": "a measured one from the Crystallography Open Database", "before_relaxation": {"space_group": "P6/mcc", "cell": {"a": 9.208, "c": 9.188}, "sites": [["Be", "6f", 0.5, 0, 0.25], ["Al", "4c", "1/3", "2/3", 0.25], ["Si", "12l", 0.1159, 0.3876, 0], ["O", "12l", 0.0734, 0.7631, 0], ["O", "24m", 0.1456, 0.4985, 0.1453]]}}, "values": {"volume_Å3_per_atom": 11.63, "density_g_per_cm3": 2.65, "formation_energy_eV_per_atom": -3.108, "band_gap_eV": 6.16, "least_direct_gap_eV": 6.24, "magnetic_order": "none"}, "measured": ["Measured at an unlisted temperature: a = 9.208 Å and c = 9.188 Å (Hazen et al., American Mineralogist 71, 977, 1986; COD 9001018). The relaxed volume is the same. In the measured cell, the relaxed fractional coordinates put every atom within 0.01 Å of its measured place."], "notes_on_the_results": {"notes": ["Relaxed Be₃Al₂Si₆O₁₈: space group P6/mcc, 58 atoms in the primitive cell, 11.63 Å³ per atom, 2.65 g/cm³", "Neighbours: Be has 4 O at 1.65 Å [BeO₄, with angles of 91, 109 and 132°]. Al has 6 O at 1.90 Å [AlO₆ octahedron, angles 76 to 97°]. Si has 4 O (1 at 1.59, 1 at 1.60 and 2 at 1.62 Å) [SiO₄ tetrahedron]. O1 has 2 Si at 1.59 and 1.60 Å (168° apart). O2 has 1 Si at 1.62 Å, 1 Be at 1.65 Å and 1 Al at 1.90 Å. The shortest Be–Al distance is 2.66 Å, Be–Si 2.93 Å, Si–Si 3.18 Å and Al–Si 3.28 Å.", "Formation energy: −3.108 eV per atom, from hcp Be (space group P6_3/mmc), fcc Al (space group Fm-3m), Si (space group Fd-3m) and O₂ molecules.", "Magnetism: no moments survive from a start with parallel spins.", "Band gap (r²SCAN+D4): 6.16 eV, indirect, from K to Γ. The least direct gap is 6.24 eV, at Γ."]}, "run_times": {"this_calculation": ["The learned potential PET-MAD, first guess at the structure, which DFT may not use (58 atoms): 14 s on 4 vCPUs (Intel Xeon).", "r²SCAN+D4 single point, 2 runs (58 atoms): 9 s (4×4×4 k-mesh) and 20 s (3×3×3 k-mesh, spin-polarised) on 16 vCPUs (AMD EPYC).", "r²SCAN+D4 relaxation (58 atoms, 3×3×3 k-mesh, 4 steps): 45 s on 16 vCPUs (Intel Xeon).", "r²SCAN+D4 single point with band energies, 3 runs (58 atoms, 3×3×3 k-mesh): from 11 s (bands at 12 k-points) to 18 s (bands at 40 k-points) on 16 vCPUs (AMD EPYC), summing to 41 s.", "Together these used 32 vCPU-minutes."]}}